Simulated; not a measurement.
{"formula": "SmAlO3", "space_group": "Pnma", "property": "the electronic and static permittivities, Born charges and optical vibrations at Γ", "method": {"name": "the dielectric response, starting from the crystal as relaxed in B3LYP", "program": "our DFT code", "run_in": "B3LYP", "as_run": ["Our DFT code calculated the response to a field and the vibrations at Γ by perturbation theory in B3LYP, for the relaxed crystal. The force constants come from a coarser k-mesh than usual, and are corrected by the change that r²SCAN shows between the two."], "by_quantity": ["birefringence: B3LYP, of the electrons alone, at long wavelengths; in size", "refractive index: B3LYP, of the electrons alone, at long wavelengths"], "in_general": "Perturbation theory gives the electronic permittivity and, except in most magnets, the Born charges. Where it can't take the ground state's functional, another stands in. Harmonic vibrations give the ions' part. Against measurements, r²SCAN's electronic permittivity was typically 5% off (HSE06's 2%), at worst 31% high or 66% low, and the top frequency 3%. Across 120 crystals, r²SCAN's static permittivity was typically 4% off below 20, and 21% above. Our DFT code gives the electrons' response and force constants. A repeat uses VASP. Our own scripts take slopes where runs give only forces or Berry phases, impose symmetry and sum rules, find the modes, and apply Gonze and Lee's formulas.", "caveats": ["Our PAW files hold the 4f electrons of Sm in the core, as those of a trivalent ion, so its 4f moments and levels are left out unless a method treats that shell by name."]}, "notes": ["Our DFT code calculated the response to a field and the vibrations at Γ by perturbation theory in B3LYP, for the relaxed crystal. The force constants come from a coarser k-mesh than usual, and are corrected by the change that r²SCAN shows between the two."], "structure": {"cell": {"a": 5.358, "b": 7.529, "c": 5.311}, "sites": [["Sm", "4c", 0.0365, 0.25, 0.4917], ["Al", "4a", 0, 0, 0], ["O", "4c", 0.4863, 0.25, 0.5703], ["O", "8d", 0.218, 0.5375, 0.7188]], "relaxed_in": "B3LYP", "starting_structure": "a measured one from the Crystallography Open Database"}, "values": {"electronic_permittivity": 3.87, "static_permittivity": 19.6, "refractive_index": 1.967, "birefringence": 0.03, "lowest_optical_vibration_at_Γ_in_cm⁻¹": 94, "highest_vibration_at_Γ_without_the_longitudinal_shift_in_cm⁻¹": 733, "highest_vibration_at_Γ_with_the_longitudinal_shift_in_cm⁻¹": 733}, "notes_on_the_results": {"notes": ["Electronic permittivity ε∞, with the ions held: 3.87 along a, 3.81 along b and 3.93 along c, with a mean of 3.87. Well below the gap and above the vibrations, the mean gives a refractive index of 1.967, and the birefringence is 0.030.", "Born charges in e, as means over directions: Sm +4.03, Al +3.01, O1 −2.34 (principal values −2.53, −2.39 and −2.11), O2 −2.35.", "Static permittivity, with the ions free and the cell held: 20.4 along a, 18.9 along b and 19.4 along c, with a mean of 19.6. Of the 15.7 that the ions add to the mean, 3.50 comes from the vibration at 198 cm⁻¹ (kinetic energy 50% O, 34% Sm and 16% Al), 3.32 from that at 199 cm⁻¹ (53% O, 31% Sm and 15% Al) and 3.25 from that at 206 cm⁻¹ (52% O, 32% Sm and 17% Al). The lowest vibration that adds 0.1 or more is at 130 cm⁻¹ (89% Sm), and adds 0.27. The polar vibrations' mean frequency, weighted by what each adds and taken over inverse squares, is 230 cm⁻¹.", "Optical vibrations at Γ, without the longitudinal shift, run from 94 to 733 cm⁻¹, and number 57. The lowest one's kinetic energy is 92% Sm, and the highest one's 100% O. With the field that a long polar wave brings, the polar vibrations reach 725 cm⁻¹ at most, so the highest frequency is still the 733 of one that isn't polar."]}, "run_times": {"this_calculation": ["Our DFT code, B3LYP DFPT Γ-point phonons with their ground state (20 atoms, 24 k-points): 12 min on 16 vCPUs (AMD EPYC).", "Our DFT code, r²SCAN DFPT Γ-point phonons with their ground state, 2 runs (20 atoms): 47 s (24 k-points) and 87 s (54 k-points) on 16 vCPUs (AMD EPYC).", "Our DFT code, B3LYP single point (20 atoms, 18 k-points): 26 s on 16 vCPUs (AMD EPYC).", "Our DFT code, B3LYP DFPT permittivity and Born charges with their ground state (20 atoms, 18 k-points): 2.5 min on 16 vCPUs (AMD EPYC).", "Together these used 4.6 vCPU-hours."]}}